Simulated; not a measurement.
{"formula": "SrS", "space_group": "Pm-3m", "property": "band gap", "method": {"name": "HSE06, without phonons or spin–orbit coupling, but for the values that name the coupling", "program": "dft", "known_error": "In our tests on 150 semiconductors to which it gave 1 to 4 eV, HSE06 missed the measured gap by 0.3 eV on average, and was up to about 1 eV too narrow in ionic ones."}, "notes": ["The remaining notes are on the crystal's structure and ground state.", "A real form can lie above another if it is made at high pressure or temperature. DFT can also misrank two forms, as r²SCAN puts rutile above anatase, and hcp Co above bcc."], "values": {"band_gap_eV": 2.74, "gap_type": "indirect", "valence_top_at": "M", "conduction_bottom_at": "Γ", "least_direct_gap_eV": 2.85, "least_direct_gap_at": "M", "band_gap_with_spin_orbit_eV": 2.74}, "measured": ["Measured on SrS (Fm-3m): band gap 4.32 eV (an indirect gap, at an unstated temperature).", "Measured on SrS (Fm-3m): band gap 4.1 eV (298 K).", "Measured on SrS (NaCl structure, Fm-3m): smallest direct gap 4.83 eV (2 K, at X).", "Measured on SrS (phase not stated): smallest direct gap 4.83 eV (2 K, at X)."], "structure": {"cell": {"a": 3.652}, "sites": [["Sr", "1a", 0, 0, 0], ["S", "1b", 0.5, 0.5, 0.5]], "relaxed_in": "r²SCAN", "starting_structure": "a calculated one from the Materials Project"}, "ground_state": {"method": "r²SCAN", "program": "dft", "energy_above_hull_meV_per_atom": 302, "band_gap_eV": 2.21, "magnetic_order": "none"}, "notes_on_the_results": {"notes": ["Spin–orbit coupling doesn't change the gap in r²SCAN on this structure, and so is taken not to change HSE06's.", "The remaining notes are on the crystal's structure and ground state.", "The crystal lies 302 meV per atom above another structure of this formula, a measured one (COD 7101265) in space group Fm-3m."]}, "run_times": {"this_property": ["HSE06 single point (2 atoms, 256 k-points): 3 s on 16 vCPUs (AMD EPYC).", "r²SCAN+SOC single point with band energies (2 atoms, 256 k-points, with a search for the band edges): 11 s on 4 vCPUs (AMD EPYC).", "Together these used 92 vCPU-seconds.", "Of these, the runs added for a study of the band edges with spin–orbit coupling used 44 vCPU-seconds."]}}